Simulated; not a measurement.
{"formula": "AgBi4F13", "space_group": "I-4", "property": "point defect", "of": {"defect": "S on F's site", "site": ["F", "8g", 0.1204, 0.7704, 0.2765]}, "method": {"name": "r²SCAN supercell at one k-point, searched from several starting structures in PBEsol, corrected for its size, and set against HSE06's band edges", "program": "VASP 6.6.1, with our DFT code for the band edges and the permittivity, and pydefect 0.10.1 for the correction", "known_error": "Twenty-four acceptors' levels were 0.26 eV from measured ones on average, and mostly too deep; formation energies were 0.5 eV off for Schottky and Frenkel pairs, nearly all in halides, and a like calculation of neutral oxygen vacancies was 0.8 eV off."}, "notes": ["The band edges are HSE06's, by our DFT code, 5.7 eV apart. Aligned by the mean electrostatic potential, HSE06's valence-band top lies 1.07 eV below r²SCAN's, and its conduction-band bottom 0.41 eV above r²SCAN's, whose gap is 4.19 eV with the supercell's settings. These values leave out spin–orbit coupling, which narrows the ground state's gap by 0.84 eV. Unless it is said below, a deep level stays put while those edges move, so its depth changes by that edge's shift.", "Only the nearest neighbours are listed, so longer bonds may be left out.", "The remaining notes are on the crystal's structure and ground state.", "r²SCAN puts Cu's and Ag's filled d levels too high, so such a compound's gap is typically 1 to 2 eV too narrow, and can close.", "With spin–orbit coupling a gap in r²SCAN is usually too narrow, so it needn't be nearer the real one than the gap without."], "caution": "Some of these results are doubtful; see the notes after them.", "structure": {"cell": {"a": 9.093, "c": 6.043}, "sites": [["Ag", "2a", 0, 0, 0], ["Bi", "8g", 0.0618, 0.2976, 0.5095], ["F", "2c", 0, 0.5, 0.25], ["F", "8g", 0.0665, 0.3588, 0.8935], ["F", "8g", 0.0834, 0.8588, 0.6871], ["F", "8g", 0.1204, 0.7704, 0.2765]], "relaxed_in": "r²SCAN", "starting_structure": "a guess, made by putting other elements into another crystal's structure, and relaxing or resizing it with learned potentials"}, "values": {"stable_charges": null, "transition_levels": null, "formation_energy_with_fermi_level_at_valence_band_top_eV": null, "formation_energy_with_fermi_level_in_mid_gap_eV": null}, "ground_state": {"method": "r²SCAN", "program": "our DFT code", "energy_above_hull_meV_per_atom": 0, "magnetic_order": "none"}, "notes_on_the_results": {"notes": ["Charges from +3 to −1 were calculated, in a supercell of 72 atoms whose images lie 10.9 Å apart. There, at one mean-value k-point, away from Γ, VASP relaxed 20 defect structures with PBEsol, and then, with r²SCAN, the best at each charge that the defect held. A relaxation stops, often at its first step in the second functional, once it is predicted to gain under 4 meV more in the first or 8 meV in the second, and that gain is counted. One that runs out of steps may have up to 50 meV left. The size correction (after Kumagai and Oba) uses a static permittivity of 20 to 36 by axis. Of three sites it is on the one that is lowest at a charge of −1, by 0.30 and 1.13 eV in PBEsol. Its other charges were started only there, and on another site its levels may differ. Of the four sites that F has, only three were calculated.", "The defect's levels aren't settled, since at a charge of +3 and +2 a run didn't finish or didn't settle.", "The study goes on without counting those runs of the defect, so none of the numbers below is settled. As the Fermi level rises through the gap, the defect's charge goes from +3 to +2, then 0, then −1. (+3/+2) lies 0.78 eV above the valence-band top and 4.88 eV below the conduction-band bottom. (+2/0) isn't settled: it comes out 1.40 eV above the valence-band top and 4.26 eV below the conduction-band bottom, but would move towards the trapped hole's level by as much as that one is too deep, divided by its change of charge. The crossing (+2/−1) doesn't depend on that, and lies 1.59 eV above the valence-band top. (0/−1) lies 1.96 eV above the valence-band top and 3.71 eV below the conduction-band bottom: its hole traps itself on a single Ag (one with 2 F and 1 S neighbours). That comes from the closed shell's own orbital, counted from the band edge, which avoids the self-interaction that spreads such a carrier. This level moves with that edge, so HSE06's shift is no part of its depth. A missing state could only deepen the acceptor level.", "At a charge of −1, it has 1 Ag at 2.52 Å, 3 Bi at 2.59 to 2.71 Å and 6 F at 2.80 to 3.00 Å, where F had 3 Bi at 2.26 to 2.67 Å and 7 F at 2.63 to 3.10 Å (of which 1 F is now 3.18 Å away), and lies 0.5 Å off the site. At a charge of +2, with one unpaired electron and 67% of the atoms' spin on one S and one Ag, it has 2 F at 1.67 to 2.73 Å and 1 Bi at 2.84 Å, where F had 3 Bi at 2.26 to 2.67 Å and 4 F at 2.63 to 2.73 Å (of which 2 Bi are now 3.28 to 3.47 Å away and 3 F are now 3.09 to 3.85 Å away), and lies 1.3 Å off the site, and one F atom has moved 1.0 Å towards the defect's site. At a charge of +3, it has 2 F at 1.68 to 2.83 Å and 1 Bi at 2.71 Å, where F had 3 Bi at 2.26 to 2.67 Å and 4 F at 2.63 to 2.73 Å (of which 2 Bi are now 3.40 to 3.48 Å away and 3 F are now 3.08 to 3.83 Å away), and lies 1.3 Å off the site, and one F atom has moved 1.0 Å towards the defect's site. At a charge of 0 the defect has the trapped hole. 61% of its orbital is on one Ag, with 20% on one S nearby. The Ag's 2 bonds to F, of 2.34 to 2.50 Å, shorten by between 0.04 and 0.20 Å, and its bond to S, of 2.52 Å, shortens by 0.13 Å.", "Formation energy, not settled: 1.57 eV with the Fermi level in mid-gap (−1.14 eV at the valence-band top and −1.26 eV at the conduction-band bottom), under the conditions of growth that favour the defect most, with chemical potentials, counted from the elements at 0 K, of −0.04 eV for S and −2.35 eV for F, in equilibrium with solid BiF₃ from the Materials Project, solid AgS₂ (structure by analogy) and solid Ag₂S from the Materials Project. Where the energy is below zero, the defect would form until it had moved the Fermi level.", "At a charge of 0 the defect can capture an electron from the conduction-band bottom, which frees 3.71 eV. Its luminescence isn't settled, since its levels aren't, so these numbers are only for information. The atoms then move, by 3.0 amu^½ Å in mass-weighted distance, and give 0.92 eV to phonons, so the emission peaks at 2.78 eV. Of that relaxation, 0.48 eV is the correction for the cell's size, mostly for the ions' polarisation beyond it. The motion and its forces are only those within the cell. By the forces that set off that motion, the phonons' mean energy is 41 meV, and so the Huang–Rhys factor is 23. That makes the band 0.46 eV wide at half its height in the cold, and 0.56 eV at 300 K. The two states' parabolas cross 2.1 eV up, which is the classical barrier to capture without light. Any error in HSE06's gap passes into these energies.", "At a charge of +3 and +2 at least one starting structure didn't settle, or rearranged the whole cell, and is left out."]}, "run_times": {"this_property": ["Our DFT code, r²SCAN single point (18 atoms, 45 k-points): 11 s on 4 vCPUs (AMD EPYC).", "Our DFT code, HSE06 single point with band energies (18 atoms, 3×3×3 k-mesh, bands at 3 k-points): 54 s on 16 vCPUs (AMD EPYC).", "Our DFT code, r²SCAN single point with band energies (18 atoms, 5×5×5 k-mesh, bands at 4 k-points): 29 s on 4 vCPUs (Intel Xeon).", "Our DFT code, r²SCAN DFPT Γ-point phonons, permittivity and Born charges with their ground state (18 atoms, 45 k-points, further k-points of its own for the field's response): 49 s on 16 vCPUs (AMD EPYC).", "pydefect, finite-size charge corrections, 26 runs: 2 to 4 s each on 4 vCPUs, summing to 69 s.", "Its runs, timed or not, include those on the perfect crystal, and any on an element, but not those behind its hull of competing phases."]}}